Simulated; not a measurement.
{"formula": "VCoPt2", "space_group": "P4/mmm", "property": "magnetocrystalline anisotropy and orbital moments", "method": {"name": "r²SCAN with spin–orbit coupling, in the projected form, by second variation, summed by tetrahedra", "program": "dft", "known_error": "On 20 ferromagnetic metals in our tests, given their measured structures and orders, it had the measured easy direction for 16 and the anisotropy constant within a factor of two for 10, but another order can reverse its sign. r²SCAN has no unique form for spins that can tilt. On 60 random magnets with small cells, in the DFT code but with smearing, older PAW data and coarser k-meshes, the spin–orbit part in its multicollinear form, which we trust less, differed from the projected form's by a median of 21%, and had the other sign for 6. In the projected form, second variation came within 10% of self-consistent runs for 56 of the 58 of those that had both."}, "notes": ["In the calculated order, spins are opposed in all of the Co–V pairs at 2.70 Å and in none of the Co–Co pairs at 3.78 Å. The real crystal's pattern can be another.", "With so heavy an element, second variation can be a third off a self-consistent result.", "The anisotropy is for 0 K, and includes the dipolar energy. We haven't tested the orbital moments against measurements.", "The remaining notes are on the crystal's structure and ground state.", "r²SCAN puts the magnetic metals Cr, Fe and Co too low in energy beside many of their compounds, so one that has been made can seem unstable, most of all where that element is among its competing phases.", "r²SCAN can give a metal moments that are too large, or that the real one lacks, and can choose the wrong order."], "values": {"anisotropy_constant_MJ_per_m3": -1.76, "anisotropy_energy_meV_per_magnetic_atom": -0.3, "easy_plane_at_right_angles_to": "c", "direction_is_clear_of_the_k_point_error": true, "orbital_moments_μB": {"spins along c": {"V": -0.02, "Co": 0.092, "Pt": 0.05}, "spins along a": {"V": -0.005, "Co": 0.054, "Pt": 0.046}}}, "structure": {"cell": {"a": 3.82, "c": 3.778}, "sites": [["V", "1a", 0, 0, 0], ["Co", "1c", 0.5, 0.5, 0], ["Pt", "2e", 0, 0.5, 0.5]], "relaxed_in": "r²SCAN", "starting_structure": "a calculated one from the Alexandria database"}, "ground_state": {"method": "r²SCAN", "program": "dft", "energy_above_hull_meV_per_atom": 30, "magnetic_order": "ferrimagnetic"}, "notes_on_the_results": {"notes": ["Spin–orbit coupling is added to the collinear state by second variation. In r²SCAN the spin moments within atomic spheres are V 1.85, Co −1.82, Pt −0.15 μB. The magnetic atoms are taken to be those of V and Co.", "The spins lie in the plane at right angles to c. Along c they cost 0.302 meV per magnetic atom more, so K = −1.76 MJ/m³, to within about 0.11 from the k-points and how they are summed.", "In meV per magnetic atom, the energy along a less that along c is made of −0.334 from spin–orbit coupling in second variation with smearing, +0.010 from removing the smearing and +0.022 from the dipolar fields between the atoms (without a sample's shape). Half the change in each element's spin–orbit energy is V +0.054, Co +0.285, Pt −0.770. That splits what two elements cause together equally between them, and would add up to the first part if second order were exact.", "Orbital moments are means over a site's atoms, projected on orthogonalised (Löwdin) atomic orbitals, in second variation, and positive where parallel to the atom's spin.", "The dipolar part is summed over the spin density of the run without spin–orbit coupling. It leaves out each atom's field on itself, taking an atom to be all the points that lie nearest to it.", "In its projected form, r²SCAN sees the spin density only along the direction that is being tested, so a tilt of the spins away from that direction has no exchange field.", "The finest k-mesh has 18,522 points. The directions' energies are summed on it by tetrahedra, which have no smearing but converge more slowly with the k-mesh. The density, the spin and orbital moments and the elements' shares have a Gaussian smearing of 0.1 eV. The PAW data and the cutoff, of 627 eV, are the defaults of the DFT code."]}, "run_times": {"this_property": ["r²SCAN single point (4 atoms, 686 k-points, spin-polarised): 14 s on 4 vCPUs (Intel Xeon).", "NumPy and SciPy, dipolar sum over the spin density: 2 s on 4 vCPUs (Intel Xeon).", "r²SCAN single point with force-theorem magnetic anisotropy, continued from the converged state, 2 runs (4 atoms, 686 k-points, spin-polarised): 1.7 min (5,488-point k-mesh for the non-self-consistent bands) and 3.5 min (18,522-point k-mesh for the non-self-consistent bands) on 4 vCPUs (Intel Xeon).", "Together these used 22 vCPU-minutes."]}}